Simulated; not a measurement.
{"formula": "RaIrF6", "space_group": "R-3", "property": "relaxed structure and formation energy", "method": {"name": "r²SCAN", "program": "Our DFT code, and our DFT code for spin–orbit coupling, in r²SCAN's locally collinear form", "known_error": "On oxides and halides in our tests, it missed measured formation enthalpies by 0.07 eV per atom and volumes by 1% on average."}, "notes": ["A learned potential took the relaxation's first steps, and DFT finished it. No distortion of lower symmetry was looked for, except any that an order of spins or orbitals brings, so the crystal may be unstable against one.", "The values with spin–orbit coupling rest on a further run, with no atom moved and the spins started along c. All the others leave it out. In our tests on six compounds, our DFT code and VASP differed by 0.01 eV per atom on average in the coupling's effect on the formation energy.", "The hull is built from a list of measured and predicted phases of these elements, in the same method. Most of those were relaxed by a learned potential and then loosely by DFT, which in a few left the potential's cell as it was.", "In our tests the cohesive energies of 22 transition metals missed by 0.4 eV per atom on average, and a compound carries its elements' errors in proportion.", "The formation energy is relative to bcc Ra, fcc Ir and F₂ molecules.", "Nearly all the compounds of Ra from which the hull is built are copies of like elements' compounds, so a missing competing phase is likelier than usual.", "Radium has no stable isotope, so this crystal is radioactive.", "The magnetic orders were compared without spin–orbit coupling, which is strong on Ir, and can change which is lowest.", "r²SCAN can choose the wrong magnetic order, or give one to a crystal that really has none."], "caution": "Some of these results are doubtful; see the notes after them.", "structure": {"cell": {"a": 7.518, "c": 7.41}, "sites": [["Ra", "3a", 0, 0, 0], ["Ir", "3b", 0, 0, 0.5], ["F", "18f", 0.0665, 0.2293, 0.6613]], "relaxed_in": "r²SCAN", "before_relaxation": {"source": "a calculated one, made by putting other elements into a structure from the Materials Project or the Crystallography Open Database, with its cell estimated from like compounds, by learned potentials and a fit to DFT's volumes", "space_group": "R-3", "cell": {"a": 7.374, "c": 7.171}, "sites": [["Ra", "3a", 0, 0, 0], ["Ir", "3b", 0, 0, 0.5], ["F", "18f", 0.0495, 0.2327, 0.6673]]}}, "values": {"formation_energy_eV_per_atom": -2.706, "energy_above_hull_meV_per_atom": 0, "cohesive_energy_eV_per_atom": 4.44, "band_gap_eV": 0.58, "gap_is_direct": false, "least_direct_gap_eV": 0.62, "density_g_per_cm3": 7.31, "volume_Å3_per_atom": 15.11, "magnetic_order": "ferromagnetic", "kind_of_order_is_decided_in_this_method": false, "net_moment_μB_per_formula_unit": 1.0, "formation_energy_with_spin_orbit_eV_per_atom": -2.742, "band_gap_with_spin_orbit_eV": 0.8, "dimensions_of_bonding": 3, "is_polar": false, "nearest_neighbours_Å": {"Ir–F": 1.95, "Ra–F": 2.87}, "neighbours": {"Ra": "12 F (6 at 2.87 and 6 at 2.94 Å) [RaF₁₂ cuboctahedron]", "Ir": "6 F at 1.95 Å [IrF₆ octahedron, angles 86 to 94°]", "F": "1 Ir at 1.95 Å and 2 Ra at 2.87 and 2.94 Å"}, "shortest_distances_of_other_pairs_Å": {"Ra–Ir": 3.7}, "lowest_mixture_of_other_formulas": [{"formula": "Ra2IrF8", "space_group": "C2/m", "share_of_atoms": 0.688, "formation_energy_eV_per_atom": -3.018, "structure_is_by_analogy": true}, {"formula": "IrF3", "space_group": "R-3c", "share_of_atoms": 0.167, "formation_energy_eV_per_atom": -1.534, "structure_is_from": "the Materials Project"}, {"formula": "IrF6", "space_group": "Pnma", "share_of_atoms": 0.146, "formation_energy_eV_per_atom": -1.634, "structure_is_from": "the Materials Project"}], "energy_above_that_mixture_meV_per_atom": -137}, "notes_on_the_results": {"notes": ["The lowest orders that were compared lie within 1 meV per magnetic atom of each other, so in this method the crystal would order only below about 10 K, if at all, unless other pairs of spins couple more strongly.", "Through its 12 F, Ra shares faces with 2 Ir, edges with 6 Ra, and corners with 6 Ir. Through its 6 F, Ir shares faces with 2 Ra, and corners with 6 Ra.", "Another structure of this formula, one built by analogy with a form of BaRhF₆, in space group R-3m, lies 4 meV per atom above the crystal, which counts as a tie, and its volume is about 3% larger.", "The relaxed crystal is itself among the listed phases, one built by analogy with a form of BaIrF₆.", "The magnetic order is undecided, since the lowest states are too close to rank with confidence.", "A distortion to a lower symmetry strains the crystal by up to 2.2% and shifts atoms by up to 0.02 Å, which is averaged out in the structure that is given. Before that averaging, Ir has 6 F (4 at 1.93 and 2 at 1.98 Å).", "The band gap is indirect, from the zone-boundary point k = (0.5, 0, 0.5) to the zone-boundary point k = (0.5, 0.5, 0). Both edges of the gap belong to the minority spin. The least direct gap within one spin lies at the zone-boundary point k = (0.5, 0.5, 0). Here k is in the reciprocal axes of the conventional cell.", "Without a U, the gap in r²SCAN of a compound with moments on an open d shell can be several times too narrow.", "Spin–orbit coupling takes its largest spin moment from 0.52 to 0.03 μB.", "The two runs' gaps are 0.82 eV with the coupling and 0.61 eV without it, and the gap that is given adds that change to the ground state's own. The spins' common axis was held where it started, and another may be lower in energy.", "With spin–orbit coupling, Ir's spin density can point many ways within each atom, and r²SCAN has no unique form for that. The run with it takes the locally collinear form, which follows the spin's direction at each point. The gap and Ir's spin can depend strongly on that choice, and on the code. The projected form, which is our DFT code's default and takes only the spin along one axis, tends to give narrower gaps, and the multicollinear form wider ones. None is known to be the most accurate. We haven't tested this form's energies or densities of states against another code."]}, "run_times": {"relaxation_and_ground_state": ["Our DFT code, r²SCAN single point, 14 runs: from 9 s (8 atoms, 160 k-points, light settings) to 55 s (8 atoms, 5×5×5 k-mesh, spin-polarised, light settings) on 4 vCPUs (Intel Xeon), summing to 7.5 min.", "Our DFT code, r²SCAN single point, 13 runs (spin-polarised): from 9 s (16 atoms, 60 k-points, light settings) to 2.2 min (32 atoms, 48 k-points, light settings) on 16 vCPUs, summing to 8.3 min.", "Our DFT code, r²SCAN relaxation, 3 runs (spin-polarised): from 75 s (8 atoms, 325 k-points, 10 steps) to 4.3 min (16 atoms, 80 k-points, 15 steps) on 16 vCPUs (AMD EPYC), summing to 8.8 min.", "Our DFT code, r²SCAN relaxation (32 atoms, 48 k-points, spin-polarised, 9 steps): 48 min on 32 vCPUs (Intel Xeon).", "Our DFT code, r²SCAN relaxation, with its SCF unconverged (32 atoms, 48 k-points, spin-polarised, 4 steps): 17 min on 16 vCPUs (AMD EPYC).", "Our DFT code, r²SCAN single point with band energies, 2 runs (8 atoms, 360 k-points, spin-polarised): 39 s (bands at 541 k-points) and 48 s (bands at 82 k-points) on 16 vCPUs.", "Our DFT code, r²SCAN single point with band energies (8 atoms, 5×5×5 k-mesh, bands at 18 k-points, spin-polarised): 39 s on 4 vCPUs (Intel Xeon).", "Our DFT code, r²SCAN+SOC single point with band energies (8 atoms, 5×5×5 k-mesh, bands at 18 k-points, with a search for the band edges over many further k-points): 4.3 min on 4 vCPUs (Intel Xeon).", "Together these used 36 vCPU-hours."]}}